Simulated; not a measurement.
{"formula": "LaVO3", "space_group": "P2_1/c", "property": "barrier to an ion's migration", "of": {"ion": "La", "charge": 3, "mechanism": "interstitial", "path": "the easiest"}, "method": {"name": "r²SCAN+U (U = 1 eV on V) in a supercell, on paths from nudged elastic bands in the learned potential PET-OMat", "program": "The DFT code, with UPET 0.3.1 and ASE 3.30 for the paths", "known_error": "For insulators' own interstitials we have compared only four barriers with measurements, and plain r²SCAN was 0.2 to 0.4 eV too low for F in three fluorites, and 0.06 for Ag in AgBr; the highest of those barriers is about 1.0 eV; none of those tests was on a magnet."}, "notes": ["The barrier is the least energy, above the lowest form of one isolated interstitial, at which the hops that were found join into an endless path. The energy to make the interstitial, its binding to other defects, and zero-point motion are left out.", "The potential's own figures, the hops' lengths and the size corrections come from structures that the learned potential PET-OMat relaxed and DFT didn't. The potential was trained on PBE, and has no notion of charge.", "Each energy has its own size correction, for the strain between the defect and its periodic copies, which the potential finds in a cell of 320 atoms. By a sum over point charges, the charge's interaction with its copies makes the barrier too high by about 1.0 eV divided by the static permittivity, which wasn't calculated.", "The search follows a limited number of forms and hops, and can miss a lower path.", "Fixed settings of the search for hops, unless a run says otherwise: BFGS relaxes the defect's forms to 0.015 eV/Å or for 150 steps, whichever comes first. Each hop is first relaxed halfway along, in up to 5 of the roomiest ways past the atoms in between. Only hops that may bear on a barrier, and a few more, get a band, by one of those ways. Another way gets one only if its middle lies below that band's top, so a lower way can be missed. A band starts with 5 to 9 images between its ends, and has springs of 1 eV/Å² and the improved tangent. FIRE moves it to 0.3 eV/Å or for 25 steps, and then, with its top image climbing and looser limits for the others, to 0.04 eV/Å or for 80 steps. A band that passes a resting place is split there. A top image that hasn't settled is then moved on its own, by BFGS. A hop is given up if its ends relax to other places, if over 0.12 eV/Å is left on its top image, or if an atom jumps over 2.2 Å between images. In a larger cell BFGS relaxes each form and saddle to 0.01 eV/Å or for 110 steps, with a saddle kept from moving along its unstable mode, or along its band if none is found. It counts as lost there if its fastest atom's distance to one of its 4 nearest neighbours changes by over 0.3 Å. Any band still running 120 minutes into the search is stopped, and so is any relaxation at 180 minutes.", "Fixed settings of the denser bands in PET-OMat: up to 12 hops that still have no saddle, and may decide the easiest path or the barrier that was asked for, get such bands from two starts, and keep the lower. Those have 7 to 35 images between their ends, whatever number the run has set, and springs of 5 eV/Å². FIRE moves them whole for up to 250 steps, and only then do their top images climb, by BFGS. They are given up 220 minutes into the search, and in this potential the search's other two limits on time are 180 minutes longer than usual.", "Fixed settings of DFT's correction of a hop: it takes up to 10 quasi-Newton steps, which start from the potential's force constants and move no atom over 0.2 Å. They end once the next is predicted to change the energy by under 0.02 eV, or 0.06 after the last that is allowed, and that change is added. A saddle whose first forces reach 0.15 eV/Å (rms) is also tested by a step off it, if any step is left.", "The remaining notes are on the crystal's structure and ground state.", "In our tests on oxides, the gap in r²SCAN with a U missed measured ones by 0.5 eV on average, and was about as often too wide as too narrow.", "r²SCAN+U can choose the wrong magnetic order, or give one to a crystal that really has none.", "With a U, an order of the d orbitals can distort a crystal far more than it really does."], "caution": "Some of these results are doubtful; see the notes after them.", "values": {"barrier_eV": 1.18, "path_crosses_the_crystal": "along [101]", "hops_calculated_in_DFT": [{"between": "form B and form B", "atoms_move_by_Å": [1.36, 1.36, 1.25], "saddle_above_the_lowest_form_eV": 1.16}, {"between": "form B and form B", "atoms_move_by_Å": [1.37, 1.37, 1.28], "saddle_above_the_lowest_form_eV": 1.18}], "neighbours_of_the_ion_that_moves_farthest": {"at_the_limiting_saddle": "5 O at 2.31 to 2.43 Å, 1 more O at 2.71 Å and 4 V at 2.99 to 3.16 Å", "nearest_other_atom_there": "La at 2.88 Å", "nearest_O_there_had_they_not_moved": "1.94 to 2.63 Å", "nearest_O_when_it_is_on_its_lattice_site": "6 at 2.39 to 2.66 Å"}, "size_correction_in_the_barrier_eV": -0.02, "by_the_learned_potential_alone": {"barrier_eV": 0.89, "energies_along_the_limiting_hop_without_size_correction_eV": [0.3, 0.42, 0.66, 0.91, 0.62, 0.39, 0.3], "limiting_hop_bows_by_Å": 0.1}}, "structure": {"cell": {"a": 5.558, "b": 5.501, "c": 9.679, "beta": 124.84}, "sites": [["La", "4e", 0.2464, 0.0289, 0.7505], ["V", "2a", 0, 0, 0], ["V", "2d", 0.5, 0, 0.5], ["O", "4e", 0.1757, 0.2186, 0.4593], ["O", "4e", 0.2363, 0.7179, 0.4581], ["O", "4e", 0.3293, 0.0133, 0.2534]], "relaxed_in": "r²SCAN+U (U = 1 eV on V)", "starting_structure": "a measured one from the Crystallography Open Database"}, "ground_state": {"method": "r²SCAN+U", "program": "dft", "energy_above_hull_meV_per_atom": 0, "magnetic_order": "antiferromagnetic"}, "notes_on_the_results": {"notes": ["The supercell has 80 atoms and repeats every 11.0 Å, with the crystal's lattice held. The interstitial is made by adding La³⁺, against a uniform background charge, so no polaron goes with it. A real interstitial may take a lower charge than that.", "As the potential relaxes it, without DFT, the interstitial can rest in several forms. Form A is a pair of La atoms 2.63 Å apart, in place of one on a site of La. Form B, which is 0.29 eV higher, is a pair of La atoms 2.72 Å apart, in place of one on a site of La.", "The supercell's net moment is 0.0 μB with the interstitial at rest, and 0.0 at the saddle. Each was started from one pattern of spins, and other states of the spins or orbitals, which weren't searched, could shift the barrier.", "On the potential's interstitial and saddle, r²SCAN+U found forces of 0.36 eV/Å (rms). Relaxing them in r²SCAN+U moved atoms by up to 0.13 Å. That took 3 steps for the interstitial and 3 steps for the saddle.", "Of 29 candidate hops, the potential has a finished band for 24. The search dropped 2 of the 29 beforehand, for lying over about 5 eV halfway or for sliding to another resting place. With no correction for the cell's size, it has the limiting hop's top at 0.91 eV. The lowest hops that this calculation left to the potential are one from form A to form B, in which 4 atoms move, but not in step, by 2.64, 2.61, 1.39 and 1.36 Å, with its top at 1.11 eV; one from form A to form B, in which 3 atoms move together, by 3.58, 1.39 and 1.37 Å, at 1.12 eV; one from form A to form B, in which 4 atoms move together, by 2.64, 2.63, 1.39 and 1.37 Å, at 1.14 eV. Those with no finished band include one from form B to form B, in which 3 atoms move, by 4.18, 1.37 and 1.36 Å, whose roughly relaxed middle lies at 1.15 eV.", "No barrier is given for all three directions, since DFT didn't settle the saddle in 10 steps from the learned potential's structure.", "To the potential this lattice is squeezed, with a mean pressure of 6.6 GPa, which can shift its own values. PET-OMat learned the oxides and fluorides of V with a Hubbard U. PET-OMat takes no spins as input, and learned mostly from parallel ones.", "In the supercell the potential has 0.91 eV for the saddle that limits its own easiest path, and on the same structures, with no atom moved, a second potential, MACE-MPA-0, has 0.96 eV.", "The remaining notes are on the crystal's structure and ground state.", "The crystal's structure is within 0.1 Å of space group Pnma.", "The crystal's relaxation began in space group Pnma with 20 atoms in the primitive cell, and didn't keep that symmetry.", "The lowest calculated mixture of competing phases rests on the fitted energy of V, with which that metal's compounds are usually off by 0.1 eV for each of its atoms, and seldom by over 0.3. Alloys and other metal-rich compounds of V are left out in r²SCAN+U, and one of them might lower the mixture."]}, "run_times": {"this_property": ["The learned potential PET-OMat, relaxations and nudged elastic bands for an interstitial's hops, then single points of the smaller cell in MACE-MPA-0 (81 atoms, at least 24 paths, minima and saddles relaxed again with 321 atoms): 2.2 h on 16 vCPUs (AMD EPYC).", "The learned potential PET-OMat, finite-difference Hessian to precondition DFT's steps, 3 runs (81 atoms): 70 to 71 s each on 4 vCPUs (AMD EPYC), summing to 3.5 min.", "r²SCAN+U single point, 14 runs (81 atoms, 1 k-point, spin-polarised, charged cell): 1.8 to 5.9 min each on 4 vCPUs (AMD EPYC), summing to 37 min.", "Together these used 38 vCPU-hours."]}}